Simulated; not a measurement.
{"material": "Al0.67Sc0.33N with Y on 8.33% of the cation sites, as a (0001) film at -2% biaxial strain", "series": ["Wurtzites with 4 Y on cation sites, in a cell of 48 formula units, as a film at -2% strain: the host changes", "Al0.67Sc0.33N with 4 X on cation sites, in a cell of 48 formula units, as a film at -2% strain: the element X changes", "Al0.67Sc0.33N with 4 Y on cation sites, in a cell of 48 formula units, as a film: the strain changes", "Al0.67Sc0.33N with n Y on cation sites, in a cell of 48 formula units, as a film at -2% strain: the number n changes"], "method": "Plane-wave PAW DFT in our DFT code, with static nuclei, in a neutral periodic cell of 48 formula units, Al28Sc16Y4N48. Structures were searched with the learned potential PET-MAD, which also proposed the steps, and relaxed on r²SCAN+rVV10's forces at the k-point (¼, ¼, ¼). Values in r²SCAN, PBEsol and LDA are each relaxed again in that functional, on its own lattice, and HSE06's are single points on the r²SCAN+rVV10 structures. Energies, gaps and charges are taken on four k-points that include Γ, after a search for lower electronic states, which also tries spin in the main method, and in the others if the gap is narrow. A gap is between the last filled and the first empty level there, a defect's included. The smooth cutoff is centred at 570 eV, or 510 eV in HSE06. The film is a bulk cell with no surfaces, whose plane is held at this strain from the same composition's stress-free wurtzite phase (positive is tensile). Its height is free. The cations are in one fixed quasi-random arrangement. Coordinations are Hoppe's effective ones, with their weighted bond lengths. The layered structure is the wurtzite's own cell, relaxed with each column's mean buckling held at zero, so it needn't be a minimum. Two cells' levels are lined up by the mean electrostatic potential at their N atoms. There is no vibrational, surface or interface energy.", "known_errors": ["The checks against measurements give mean differences, for r²SCAN+rVV10 unless another method is named. Our marks were set beforehand. A value's is in brackets, and changes between compositions or stresses have to be within 50% of their size, with 80% going the right way.", "The lattice constant a, against AlScN and GaScN films: 0.8% off on 13 values (mark 1%); the changes are 31% off; 9 of 9 go the right way. This met our marks.", "The ratio c/a, against AlScN, AlBN, GaScN and ZnMgO films: 0.9% off on 20 values (mark 1.5%); the changes are 33% off; 12 of 12 go the right way. This met our marks.", "The HSE06 gap, against AlScN, AlBN, AlYN and ZnMgO films: 12% off on 13 values (mark 10%); the changes are 39% off; 7 of 8 go the right way. This missed our marks.", "The dopant's share past which rock salt is lower than wurtzite, against where it first appears in films: 33% off on 4 values (mark 25%). This missed our marks. It's 49% against 35 to 40% in AlScN, 37% against 58% in ZnMgO, and 19% against 30% in AlCrN.", "Other dopants weren't checked, nor the effects of vacancies or strain.", "VASP's r²SCAN+rVV10 differs by 1% on 7 energies (of 339 meV per formula unit on average).", "In undoped crystals, on 33 energies (of 350 meV per formula unit on average), the differences from the RPA are 3% for r²SCAN+rVV10, 5% for r²SCAN, 9% for PBEsol, 6% for LDA and 4% for HSE06.", "A doped cell's stress-free phases are searched twice, the second time harder. So a lower form may remain.", "Another quasi-random arrangement of the dopants changed 36 energies between phases by 5% on average, and 27 meV per formula unit at most."], "changes": {"from": "Al0.67Sc0.33N with Y on 8.33% of the cation sites, as a (0001) film at 0% biaxial strain", "the wurtzite phase's gap, in eV": {"r²SCAN+rVV10": 0.03, "r²SCAN": 0.03, "PBEsol": 0.03, "LDA": 0.04, "HSE06": 0.06, "methods_agree_on_the_sign": "too close to tell"}, "the wurtzite phase's last filled and first empty levels, in eV": {"HSE06": [-0.05, 0.01]}}, "phases": {"wurtzite": {"search": "PET-MAD relaxed 17 starts, of which 17 kept this phase, and r²SCAN+rVV10 refined 1.", "r²SCAN+rVV10": {"a_A": 3.26, "c_A": 5.149, "c_over_a": 1.579, "mean_u": 0.3886, "least_and_most_buckling_of_a_column_A": [0.34, 0.71], "volume_per_cation_site_A3": 23.69, "by_element": {"Al": {"coordination": 4.0, "bond_A": 1.902, "bader_charge_e": 2.49}, "Sc": {"coordination": 4.0, "bond_A": 2.071, "bader_charge_e": 1.87}, "Y": {"coordination": 4.0, "bond_A": 2.198, "bader_charge_e": 1.95}, "N": {"coordination": 3.7, "bond_A": 1.956, "bader_charge_e": -2.24}}, "mean_stress_in_the_plane_GPa": -5.4}, "r²SCAN": {"a_A": 3.262, "c_A": 5.165}, "PBEsol": {"a_A": 3.267, "c_A": 5.129}, "LDA": {"a_A": 3.244, "c_A": 5.075}, "gap_eV": {"r²SCAN+rVV10": 3.52, "r²SCAN": 3.55, "PBEsol": 3.09, "LDA": 3.08, "HSE06": 4.39}}, "layered hexagonal (held flat)": {"not_found": "In r²SCAN+rVV10 it distorted past our own limit of 0.40 Å rms. It ended 0.47 Å rms from that lattice's sites. That end lies at +349.3 meV per formula unit from the wurtzite phase."}}, "r²SCAN+rVV10_structure_of_the_wurtzite_phase": {"cell_A": [[9.78, 0.0, 0.0], [0.0, 11.293, 0.0], [0.0, 0.0, 10.297]], "fractional_positions": {"Al": "0.9979 0.0085 0.0001; 0.1632 0.2386 0.0101; 0.9963 0.1562 0.2508; 0.9943 0.0016 0.4999; 0.1556 0.2465 0.4978; 0.9975 0.1510 0.7498; 0.1607 0.9275 0.2523; 0.9982 0.5004 0.5107; 0.9952 0.6728 0.7519; 0.1619 0.9214 0.7515; 0.3355 0.1688 0.2622; 0.5074 0.4088 0.2653; 0.5103 0.2461 0.4980; 0.3359 0.4943 0.0213; 0.4990 0.7596 0.9983; 0.5085 0.9239 0.2565; 0.5105 0.7560 0.5029; 0.5000 0.9154 0.7428; 0.8356 0.2390 0.0023; 0.6666 0.1622 0.2554; 0.6721 0.9979 0.5020; 0.8338 0.2348 0.5025; 0.6717 0.1538 0.7452; 0.8290 0.9270 0.2548; 0.6707 0.5065 0.5082; 0.8327 0.7548 0.5132; 0.6686 0.6832 0.7440; 0.8366 0.9228 0.7446", "Sc": "0.1644 0.4022 0.2412; 0.9963 0.4933 0.0041; 0.1660 0.7568 0.9796; 0.1670 0.7562 0.5161; 0.3261 0.0000 0.0116; 0.4959 0.2496 0.9993; 0.3346 0.9982 0.4782; 0.3325 0.1549 0.7353; 0.5009 0.4145 0.7304; 0.3398 0.6797 0.2334; 0.3347 0.5018 0.4772; 0.3490 0.6691 0.7561; 0.6644 0.0004 0.9937; 0.8267 0.4033 0.2647; 0.8303 0.7661 0.9874; 0.6622 0.6759 0.2571", "Y": "0.1752 0.4096 0.7610; 0.9984 0.6793 0.2540; 0.8325 0.4028 0.7326; 0.6579 0.5069 0.9924", "N": "0.9952 0.9993 0.1887; 0.1653 0.2226 0.1939; 0.9956 0.1621 0.4356; 0.1483 0.4094 0.4493; 0.0014 0.9939 0.6847; 0.1491 0.2305 0.6795; 0.0011 0.1680 0.9399; 0.1778 0.4051 0.9873; 0.9902 0.4934 0.2012; 0.1745 0.7771 0.1801; 0.9901 0.6643 0.4685; 0.1465 0.9219 0.4338; 0.0062 0.5173 0.6949; 0.1619 0.7561 0.7233; 0.9926 0.6638 0.9381; 0.1526 0.9342 0.9333; 0.3376 0.0044 0.2255; 0.5018 0.2475 0.2081; 0.3333 0.1841 0.4476; 0.5207 0.4097 0.4518; 0.3307 0.9798 0.6832; 0.5174 0.2358 0.6817; 0.3204 0.1676 0.9392; 0.4729 0.4159 0.9306; 0.3491 0.4917 0.2109; 0.5057 0.7746 0.1793; 0.3468 0.6846 0.4403; 0.5213 0.9123 0.4385; 0.3383 0.5084 0.6734; 0.5134 0.7612 0.6834; 0.3469 0.6555 0.9676; 0.4876 0.9122 0.9273; 0.6655 0.0055 0.1993; 0.8321 0.2299 0.1895; 0.6696 0.1608 0.4407; 0.8323 0.4097 0.4772; 0.6657 0.9938 0.6907; 0.8359 0.2120 0.6815; 0.6738 0.1710 0.9300; 0.8348 0.3954 0.9495; 0.6574 0.4970 0.2092; 0.8195 0.7740 0.1880; 0.6733 0.6697 0.4589; 0.8342 0.9173 0.4447; 0.6616 0.5235 0.6948; 0.8358 0.7595 0.6993; 0.6533 0.6916 0.9267; 0.8452 0.9369 0.9265"}}, "run_times": ["one phase's search with PET-MAD, and its r²SCAN+rVV10 relaxations in our DFT code, 2 runs (96 atoms): 153 to 218 s each on 8 vCPUs (AMD EPYC).", "one phase's r²SCAN+rVV10 relaxations in our DFT code as a clamped film, with starts and steps from PET-MAD (96 atoms): 173 s on 8 vCPUs (Intel Xeon).", "one route's r²SCAN+rVV10 relaxations and elastic bands in our DFT code, with starts and steps from PET-MAD (96 atoms): 2,132 s on 8 vCPUs (Intel Xeon).", "r²SCAN+rVV10 single points in our DFT code, with a search for lower electronic states and Bader charges (96 atoms): 494 s on 8 vCPUs (Intel Xeon).", "the phases, bands and saddle relaxed again in r²SCAN, in our DFT code, with steps from PET-MAD (96 atoms): 2,977 s on 8 vCPUs (Intel Xeon).", "r²SCAN single points in our DFT code, with a search for lower electronic states (96 atoms): 147 s on 8 vCPUs (AMD EPYC).", "the phases, bands and saddle relaxed again in PBEsol, in our DFT code, with steps from PET-MAD (96 atoms): 864 s on 8 vCPUs (AMD EPYC).", "PBEsol single points in our DFT code, with a search for lower electronic states (96 atoms): 43 s on 8 vCPUs (Intel Xeon).", "the phases, bands and saddle relaxed again in LDA, in our DFT code, with steps from PET-MAD (96 atoms): 781 s on 8 vCPUs (Intel Xeon).", "LDA single points in our DFT code, with a search for lower electronic states (96 atoms): 51 s on 8 vCPUs (AMD EPYC).", "HSE06 single points in our DFT code, with a search for lower electronic states (96 atoms): 37 s on one H100."]}